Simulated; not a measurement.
{"formula": "Cu4SiP8", "space_group": "I4_1/a", "property": "point defect", "of": {"defect": "As on P's site", "site": ["P", "16f", 0.0886, 0.1356, 0.3715]}, "method": {"name": "r²SCAN supercell at one k-point, searched from several starting structures in PBEsol, corrected for its size, and set against HSE06's band edges", "program": "VASP 6.6.1, with our DFT code for the band edges and the permittivity, and pydefect 0.10.1 for the correction", "known_error": "This sort of defect wasn't checked systematically, but donors' levels deeper than 0.1 eV were 0.4 eV from measured ones on average, and anion vacancies' 0.6 eV; formation energies were 0.5 eV off for Schottky and Frenkel pairs, nearly all in halides, and a like calculation of neutral oxygen vacancies was 0.8 eV off."}, "notes": ["An electron that might trap itself beside it wasn't sought. Only the nearest neighbours are listed, so longer bonds may be left out.", "The remaining notes are on the crystal's structure and ground state.", "The gap in r²SCAN is typically 20 to 30% too narrow, by our tests."], "structure": {"origin_choice": 2, "cell": {"a": 12.182, "c": 5.7}, "sites": [["Cu", "16f", 0.0121, 0.0481, 0.6893], ["Si", "4a", 0, 0.25, 0.125], ["P", "16f", 0.0886, 0.1356, 0.3715], ["P", "16f", 0.1536, 0.4776, 0.1041]], "relaxed_in": "r²SCAN", "starting_structure": "a calculated one from the Materials Project"}, "values": {"host_band_gap_eV": 1.92, "stable_charges": [0], "transition_levels": [], "formation_energy_with_fermi_level_at_valence_band_top_eV": {"0": 0.14}, "formation_energy_with_fermi_level_in_mid_gap_eV": 0.14, "growth_for_these_energies": {"favours_the_defect": "most", "chemical_potentials_from_elements_at_0_K_eV": {"As": 0.0, "P": -0.22}, "in_equilibrium_with": ["the phases into which the crystal would decompose, in its place", "elemental As", "solid Cu₂P from Alexandria", "solid CuP₂ from the Materials Project"]}}, "ground_state": {"method": "r²SCAN", "program": "our DFT code", "energy_above_hull_meV_per_atom": 8, "magnetic_order": "none"}, "notes_on_the_results": {"notes": ["Charges from +2 to −2 were calculated, in a supercell of 78 atoms whose images lie 12.1 Å apart. There, at one mean-value k-point, away from Γ, VASP relaxed 16 defect structures with PBEsol, and then, with r²SCAN, the best at each charge that the defect held. A relaxation stops, often at its first step in the second functional, once it is predicted to gain under 4 meV more in the first or 8 meV in the second, and that gain is counted. One that runs out of steps may have up to 50 meV left. The size correction (after Kumagai and Oba) uses a static permittivity of 15.1 to 15.5 by axis. Of two sites it is on the one that is lowest at a charge of 0, by 0.05 eV in PBEsol. Its other charges were started only there, and on another site its levels may differ.", "Aligned by the mean electrostatic potential, HSE06's valence-band top lies 0.41 eV below r²SCAN's, and its conduction-band bottom 0.08 eV above r²SCAN's, whose gap is 1.43 eV with the supercell's settings. Unless it is said below, a deep level stays put while those edges move, so its depth changes by that edge's shift.", "The defect is neutral at every Fermi level, with no level in the gap.", "At a charge of 0, it has 1 P at 2.28 Å, 1 Si at 2.35 Å and 3 Cu at 2.39 to 2.67 Å, where P had 1 P at 2.18 Å, 1 Si at 2.25 Å and 3 Cu at 2.30 to 2.58 Å.", "These energies put the crystal 8 meV per atom above its competing phases of other formulas, which is within the functional's error, so it is taken as level with them, which narrows the chemical potentials' range or fixes them."]}, "run_times": {"this_property": ["Our DFT code, r²SCAN single point (26 atoms, 24 k-points): 16 s on 4 vCPUs (AMD EPYC).", "Our DFT code, HSE06 single point with band energies (26 atoms, 45 k-points, bands at 4 k-points): 5.0 min on 16 vCPUs (AMD EPYC).", "Our DFT code, r²SCAN single point with band energies (26 atoms, 45 k-points, bands at 4 k-points): 15 s on 4 vCPUs (AMD EPYC).", "Our DFT code, r²SCAN DFPT Γ-point phonons, permittivity and Born charges with their ground state (26 atoms, 45 k-points, further k-points of its own for the field's response): 1.7 min on 16 vCPUs (AMD EPYC).", "pydefect, finite-size charge corrections, 12 runs: 2 s each on 4 vCPUs (AMD EPYC), summing to 24 s.", "Its runs, timed or not, include those on the perfect crystal, and any on an element, but not those behind its hull of competing phases."]}}